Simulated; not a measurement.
{"formula": "KPbFe2Cl8", "space_group": "P1", "property": "band gap", "method": {"name": "HSE06, without phonons or spin–orbit coupling, but for the values that name the coupling", "program": "dft", "known_error": "In our tests on 44 magnetic insulators of 3d metals, HSE06 missed the measured gap, mostly an edge of absorption, by 0.7 eV on average, and was usually too wide."}, "notes": ["Whether the gap is direct is judged in the zone of the magnetic cell, which is twice as large as the crystal's primitive cell and folds its bands.", "That is with the moments along c, and is only an estimate, since a magnet's band edges may be other states in the two methods.", "The remaining notes are on the crystal's structure and ground state.", "r²SCAN+U+rVV10 can choose the wrong magnetic order, or give one to a crystal that really has none.", "With a U, an order of the d orbitals can distort a crystal far more than it really does."], "values": {"band_gap_eV": 1.85, "gap_type": "direct", "least_direct_gap_eV": 1.85, "band_gap_with_spin_orbit_eV": 1.85, "sizes_of_the_largest_moments_within_atomic_spheres_μB": {"Fe": 3.94, "Cl": 0.14}}, "structure": {"cell": {"a": 5.226, "b": 6.69, "c": 10.251, "alpha": 88.97, "beta": 89.56, "gamma": 68.65}, "sites": [["K", "1a", 0, 0, 0], ["Pb", "1a", 0.0124, 0.9814, 0.5318], ["Fe", "1a", 0.2061, 0.4105, 0.2663], ["Fe", "1a", 0.6841, 0.6266, 0.755], ["Cl", "1a", 0.1149, 0.763, 0.2666], ["Cl", "1a", 0.153, 0.6783, 0.7374], ["Cl", "1a", 0.3544, 0.2822, 0.4666], ["Cl", "1a", 0.3655, 0.2741, 0.0748], ["Cl", "1a", 0.6185, 0.7576, 0.5378], ["Cl", "1a", 0.6273, 0.7315, 0.9649], ["Cl", "1a", 0.819, 0.3471, 0.2731], ["Cl", "1a", 0.8381, 0.2488, 0.7435]], "relaxed_in": "r²SCAN+U+rVV10 (U = 2.5 eV on Fe)", "starting_structure": "a calculated one from the Alexandria database"}, "ground_state": {"method": "r²SCAN+U+rVV10", "program": "dft", "energy_above_hull_meV_per_atom": 69, "band_gap_eV": 1.34, "band_gap_with_spin_orbit_eV": 1.34, "magnetic_order": "antiferromagnetic"}, "notes_on_the_results": {"notes": ["Spin–orbit coupling doesn't change the gap in r²SCAN+U+rVV10 on this structure, and so is taken not to change HSE06's.", "The remaining notes are on the crystal's structure and ground state.", "The crystal's relaxation began in space group C2/m with 12 atoms in the primitive cell, and didn't keep that symmetry."]}, "run_times": {"this_property": ["HSE06 single point with band energies (24 atoms, 12 k-points, bands at 6 k-points, spin-polarised): 77 s on 32 vCPUs (AMD EPYC)."]}}